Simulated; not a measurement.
{"formula": "LaGdO2", "space_group": "R-3m", "property": "magnetic ground state among collinear orders", "method": {"name": "r²SCAN", "program": "dft", "known_error": "On compounds whose moments are Gd's in our tests, it told rightly whether a magnet has a net moment or is an antiferromagnet in 74 of 88, and gave a net moment to 14 of the 68 antiferromagnets. Its competing phases and elements may have used one too. Put on one zero, their energies agreed within 0.13 meV per atom in nine of ten, but about one magnetic run in fifty ended in another state."}, "notes": ["The moments are spins alone, and a site's is that within a sphere whose radius is about 0.4 of its atom's shortest bond.", "Without a U, r²SCAN can turn an insulating oxide or halide with moments into a metal.", "r²SCAN can choose the wrong magnetic order in a metal."], "caution": "Some of these results are doubtful; see the notes after them.", "structure": {"cell": {"a": 3.508, "c": 17.949}, "sites": [["La", "3a", 0, 0, 0], ["Gd", "3b", 0, 0, 0.5], ["O", "6c", 0, 0, 0.2347]], "relaxed_in": "r²SCAN", "starting_structure": "a calculated one from the Alexandria database"}, "values": {"magnetic_order": "antiferromagnetic", "kind_of_order_is_decided_in_this_method": true, "net_moment_μB_per_formula_unit": 0.0, "site_moments_μB": {"Gd": [6.86, -6.86]}, "list_of_orders": [{"order": "the ground state's order (spins opposed in 2/3 of the Gd–Gd pairs at 3.51 Å, 2/3 at 6.08 Å and 2/3 at 6.32 Å)", "energy_meV_per_magnetic_atom": -10.4}, {"order": "spins opposed in 2/3 of the Gd–Gd pairs at 3.51 Å, 1/3 at 6.08 Å and 2/3 at 6.32 Å", "energy_meV_per_magnetic_atom": -6.4}, {"order": "spins opposed in 2/3 of the Gd–Gd pairs at 3.51 Å, 2/3 at 6.08 Å and 1/3 at 6.32 Å", "energy_meV_per_magnetic_atom": -5.8}, {"order": "spins opposed in 2/3 of the Gd–Gd pairs at 3.51 Å, 1/3 at 6.08 Å and 1/3 at 6.32 Å", "energy_meV_per_magnetic_atom": -5.3}, {"order": "parallel spins", "energy_meV_per_magnetic_atom": 0}]}, "ground_state": {"method": "r²SCAN", "program": "dft", "energy_above_hull_meV_per_atom": 32}, "notes_on_the_results": {"notes": ["By their coarse meshes of k-points, the list's energies can be several meV off.", "Spins are opposed in 2/3 of the Gd–Gd pairs at 3.51 Å. The spins form alternating (012) layers, 2.9 Å apart.", "This is the lowest state found from seven collinear starts. The list's distances and energies, per Gd, are from rougher runs with fewer k-points, on the structure relaxed from parallel spins. With the full k-points, and relaxed only where that promised a gain, this state lies 8.5 meV per Gd below parallel spins. Relaxing this order promised next to no gain, so its structure is the one to which the parallel start relaxed. The list leaves out further states, from −2.6 up."]}}